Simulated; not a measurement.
{"property": "capture of carriers at a defect's level", "host": "β-Si₃N₄", "formula": "Si3N4", "space_group": "P6_3/m", "defect": "Ge on a site of Si next to O on a site of N", "symbol": "Ge_Si–O_N", "level": "(0/-1)", "lies_on": "site 1 of N's 2 kinds (3 Si at a mean 1.73 Å in the crystal)", "series": ["Capture at the levels of Ge_Si–O_N in β-Si₃N₄", "Capture at the (0/-1) level of Ge_Si in β-Si₃N₄, alone and with a neighbouring defect", "Capture at the (0/-1) level of O_N in β-Si₃N₄, alone and with a neighbouring defect"], "method": "Every value is calculated by DFT, and not measured, in our plane-wave PAW DFT code. Each is under its method's name: the screened hybrid HSE06; DD-r²SCAN, which is r²SCAN with a share of 1/ε∞ = 0.248 of unscreened exact exchange; the middle-range hybrid HISS; or plain r²SCAN, whose gap is too narrow. The cell has 168 sites, on r²SCAN's lattice, with one mean-value k-point and smooth cutoffs centred on 510 eV (HSE06 and HISS) and 540 eV (DD-r²SCAN and r²SCAN). Each charge's start came from a search of many sites, shapes and spins in r²SCAN and HSE06, on an earlier build. HSE06 relaxed those starts. To find two states that a downhill path joins, one charge's structure is then given the other charge and relaxed. Each method relaxed both states at those spins, and followed each along the line through the minima, with closed shells kept unpolarised. Lower electronic states were searched for at both minima's structures, and not at the other points. The points take a looser SCF tolerance than the default, which moved a test's energy by under 0.2 meV. Where the carrier leaves its orbital on the defect, the difference of the two curves is extended as a straight line. Levels have Kumagai and Oba's correction (Phys. Rev. B 89, 195205), and count from that method's own band edges. The ions beyond the cell are added, as a second vibration that a point charge displaces, to the relaxation energies, Huang–Rhys factors, light, barriers and cross-sections. Cross-sections follow Alkauskas, Yan and Van de Walle (Phys. Rev. B 90, 075202), on each method's anharmonic curves. All take HSE06's electron–phonon coupling with the bands within 26 meV of the edge, uncorrected for the cell's charge, and a point charge's Sommerfeld factor at HSE06's harmonic mean mass. That analysis is by our own code. There is no spin–orbit coupling, dispersion term, vibrational entropy or narrowing of the gap by vibrations.", "lab_check": {"result": "This kind missed most of the marks that were set before it was compared with measurements. Only its levels passed. The figures are HSE06's, mostly for Si, Ge and GaN, and no gate oxide or silicon nitride was checked.", "levels": "Passed in HSE06 and DD-r²SCAN, and missed in the other two. 55 of 57 were found, and missed by 0.13 eV on average (10% of the gap), and by up to 0.67. DD-r²SCAN's missed by 0.13, HISS's by 0.18 and r²SCAN's by 0.28. Differences within a host missed by 0.14 eV, which is 90% of their mean size, though those over 0.2 eV had the right sign in 93% of pairs. The only three in oxides (Ga₂O₃ and ZnO) were all about 0.4 eV too shallow (34 to 71% of their depth). HSE06's gaps of GaN and AlN are 8% too narrow, and the other hybrids' 5 to 16% too wide. Oxides' gaps may be further off.", "relaxation_energies": "Missed. 20 were too large by 0.17 eV on average (53% of the measured mean), as an offset and not a factor, and the other hybrids' were larger still. In GaN about 0.07 eV of that comes from how the measured ones are defined. Changes within a host were good to 28%, and those over 0.1 eV had the right sign in 96% of pairs. Ten phonon energies were 37% too low, largely as they leave out the ions beyond the cell.", "light": "Missed. All 16 energies were too low, by 0.45 eV on average (17%; DD-r²SCAN's missed by 12% and HISS's by 11%) and by up to 1.3 in ZnO, though changes over 0.2 eV within a host all had the right sign. Ten widths in GaN were within 11% on average, but their order was unreliable.", "cross_sections": "Missed badly. 30 of 44 got a value. The 16 that release under three times their relaxation energy were off by a median factor of 10, and by up to 10⁵. The other 14 were off by a median factor of about 6,000, and by up to 10¹⁰ or more, nearly all too low, as were all 7 at attractive centres.", "barriers": "Missed. The cross-sections' own had a value for only 11, which missed by 0.02 eV on average, or as much as their size. Of the 16 classical barriers on the curves, 8 were under 0.1 eV, and the rest were 0.12 to 2.3 eV. So a high barrier or a small cross-section here doesn't show that the real capture is slow."}, "known_error": "A random sample, of 69 levels of 25 defects, was repeated in HSE06 in a cell about twice as large, at one k-point. In gaps over 2 eV the levels moved by 0.3% of the gap on average, the relaxation energies by 1.5% of their mean and the barriers by 5% of theirs. In narrower gaps those were 1.3%, 7% and 27%, the last mostly in a few cases. Cross-sections typically moved under twofold, but at worst by over 10⁵ (in Ge). By the later, fuller set of those repeats, about one in nine distances between the minima, and one in seven Huang–Rhys factors, moved by 10% or more. Searching 26 crossings in all coordinates changed their barriers by about 20% of their mean, and lowered 5 by over 0.1 eV. In a small cell, VASP's HSE06 repeated 172 sums of the two relaxation energies to 0.3% of their mean in the wider gaps, and to 0.5% in the narrower. In one more it ended in another electronic state, and was 55% higher. A barrier that rests on an extended curve is rough. Searching 61 defects again, with three times the random moves, found a lower state at 7 of their 183 stable charges (4%).", "definitions": "Q is the mass-weighted distance along the straight line from the higher charge's minimum (x = 0) to the lower's (x = 1). A charge's relaxation energy is its energy at the other's structure above its own minimum. Its phonon energy is from the cell's curvature along Q about that minimum, and its Huang–Rhys factor counts the phonons in its relaxation. A barrier on the curves is the least classical energy at which the two states meet, with the carrier at its band's edge. Tunnelling or a crossing off the line can make a real activation energy far lower, and a repulsive centre's field adds to it. Marcus's is (released − λ)²/4λ, for the mean relaxation energy λ, where the two are within twofold. A capture is inverted if it releases more than the final charge's relaxation energy. Light's energies are vertical ones, between the level and that band's edge. They're given where they lie in the gap and both charges keep the carrier on the defect, and don't show that it glows. A width is at half height, for a Gaussian. It takes one vibration along the line for all those in the cell, and so is narrower than they would give wherever soft and stiff ones both take part. A cross-section is for direct capture by many phonons alone, into one final structure, and is the coefficient over √(3kT/m), with the density-of-states mass. It leaves out capture through excited or hydrogen-like states, other vibrations, Auger capture and light, so a real one can be far larger. The carrier is taken to be in its band, though many oxides trap holes by themselves. A host's atom between the sites, with an empty site beside it, has sometimes just swung aside by about 1 Å, with its bonds whole. A small v is a vacancy.", "notes_with_values_in_HSE06_unless_they_name_another_method": ["Some of these results are doubtful; see the notes after them."], "band_gap_eV": {"HSE06": 5.77, "DD-r²SCAN": 6.95, "HISS": 6.62, "r²SCAN": 4.99}, "level_above_valence_band_eV": {"HSE06": 2.66, "DD-r²SCAN": 3.33, "HISS": 3.28, "r²SCAN": 2.03}, "distance_between_the_minima_u½Å": {"HSE06": 3.2, "DD-r²SCAN": 3.19, "HISS": 3.28, "r²SCAN": 3.09}, "longest_move_of_an_atom_Å": {"HSE06": 0.36, "DD-r²SCAN": 0.36, "HISS": 0.37, "r²SCAN": 0.35}, "part_of_each_relaxation_energy_from_ions_beyond_the_cell_eV": 0.21, "states": [{"charge": 0, "net_spin_μB": 1, "structure_in_HSE06": "One O lies on a 3-fold site of N, with 2 Si at 1.64 Å. One Ge lies between the sites, with 3 N at 1.84 to 1.86 Å. A 4-fold site of Si is empty, 1.94 Å from the O and 1.28 Å from the Ge. Those two atoms are 3.21 Å apart.", "relaxation_energy_eV": {"HSE06": 1.13, "DD-r²SCAN": 1.18, "HISS": 1.24, "r²SCAN": 1.05}, "phonon_energy_meV": {"HSE06": 28, "DD-r²SCAN": 29, "HISS": 29, "r²SCAN": 28}, "Huang_Rhys_factor": {"HSE06": 35.0, "DD-r²SCAN": 36.0, "HISS": 38.0, "r²SCAN": 32.0}}, {"charge": -1, "net_spin_μB": 0, "structure_in_HSE06": "One O lies on a 3-fold site of N, with 2 Si at 1.63 Å. One Ge lies between the sites, with 3 N at 1.94 to 2.01 Å. A 4-fold site of Si is empty, 1.95 Å from the O and 1.64 Å from the Ge. Those two atoms are 3.57 Å apart.", "relaxation_energy_eV": {"HSE06": 1.3, "DD-r²SCAN": 1.35, "HISS": 1.41, "r²SCAN": 1.24}, "phonon_energy_meV": {"HSE06": 30, "DD-r²SCAN": 30, "HISS": 30, "r²SCAN": 30}, "Huang_Rhys_factor": {"HSE06": 38.0, "DD-r²SCAN": 39.0, "HISS": 41.0, "r²SCAN": 36.0}}], "electron_capture": {"reaction": "Ge_Si–O_N(0) + e⁻ → Ge_Si–O_N(-1)", "centre": "neutral", "energy_released_eV": {"HSE06": 3.1, "DD-r²SCAN": 3.63, "HISS": 3.34, "r²SCAN": 2.96}, "Marcus's_barrier_eV": {"HSE06": 0.74, "DD-r²SCAN": 1.1, "HISS": 0.76, "r²SCAN": 0.73}, "emitted_light_eV": {"HSE06": 1.81, "DD-r²SCAN": 2.27, "HISS": 1.93, "r²SCAN": 1.73}, "its_width_at_0_K_eV": {"HSE06": 0.58, "DD-r²SCAN": 0.59, "HISS": 0.6, "r²SCAN": 0.57}, "absorbed_light_that_frees_the_carrier_eV": {"HSE06": 4.23, "DD-r²SCAN": 4.81, "HISS": 4.58, "r²SCAN": 4.01}, "direct_multiphonon_cross_section_at_300_K_cm²": {"HSE06": 4e-21, "DD-r²SCAN": 1.1e-23, "HISS": 1.5e-21, "r²SCAN": 7.8e-21}, "its_range_among_the_hybrids_in_decades": 2.6, "in_HSE06": {"coupling_eV_per_u½Å": 0.0085, "coupling_taken_at": "Ge_Si–O_N(-1)", "Sommerfeld_factor_at_300_K": 1.0, "coefficient_at_300_K_cm³_per_s": 5.6e-14, "cross_section_cm²": {"150 K": 4.5e-22, "450 K": 3.1e-20}, "its_activation_energy_near_300_K_eV": 0.12}}, "hole_capture": {"reaction": "Ge_Si–O_N(-1) + h⁺ → Ge_Si–O_N(0)", "centre": "attractive", "energy_released_eV": {"HSE06": 2.66, "DD-r²SCAN": 3.33, "HISS": 3.28, "r²SCAN": 2.03}, "barrier_rests_on_an_extended_curve_in": "r²SCAN", "Marcus's_barrier_eV": {"HSE06": 0.43, "DD-r²SCAN": 0.83, "HISS": 0.72, "r²SCAN": 0.17}, "emitted_light_eV": {"HSE06": 1.54, "DD-r²SCAN": 2.14, "HISS": 2.04, "r²SCAN": 0.98}, "its_width_at_0_K_eV": {"HSE06": 0.52, "DD-r²SCAN": 0.53, "HISS": 0.54, "r²SCAN": 0.51}, "absorbed_light_that_frees_the_carrier_eV": {"HSE06": 3.96, "DD-r²SCAN": 4.68, "HISS": 4.69, "r²SCAN": 3.26}, "doubts_on_the_cross_section": "An attractive centre often captures much faster through its hydrogen-like states.", "direct_multiphonon_cross_section_at_300_K_cm²": {"HSE06": 1e-18, "DD-r²SCAN": 2.1e-22, "HISS": 1.7e-21, "r²SCAN": 5.8e-16}, "its_range_among_the_hybrids_in_decades": 3.7, "in_HSE06": {"coupling_eV_per_u½Å": 0.021, "coupling_taken_at": "Ge_Si–O_N(0)", "Sommerfeld_factor_at_300_K": 21.0, "coefficient_at_300_K_cm³_per_s": 1.2e-11, "cross_section_cm²": {"150 K": 4.9e-19, "450 K": 2.8e-18}, "its_activation_energy_near_300_K_eV": 0.05}}, "agreement_between_methods": {"the_level_lies": {"in the gap's lower half": "HSE06, DD-r²SCAN, HISS and r²SCAN"}, "the_lower_barrier_on_the_curves_is": {"the electron's": "HSE06, DD-r²SCAN and HISS", "the hole's": "r²SCAN"}, "the_electron's_capture_is": {"inverted": "HSE06, DD-r²SCAN, HISS and r²SCAN"}, "the_hole's_capture_is": {"inverted": "HSE06, DD-r²SCAN, HISS and r²SCAN"}, "range_of_λ_among_the_hybrids_as_percent_of_its_mean": 9}, "atoms_in_HSE06": {"orbital_that_takes_the_carrier": "By Löwdin's projections at x = 0.5 and one k-point, which can make like atoms differ, it has 57% on Ge1 (mostly p), 12% on N1 (mostly p), 7% on N2 (mostly p), 7% on N3 (mostly p) and 5% on N4 (mostly p), and 2% on the half of the atoms that is furthest from the defect.", "bonds_and_near_distances_that_change_most_Å_from_0_to_-1": ["N3–Ge1 1.858 → 2.006", "N2–Ge1 1.858 → 2.006", "N1–Ge1 1.836 → 1.943", "N2–Si4 1.720 → 1.692", "N3–Si3 1.720 → 1.692", "N2–Si5 1.715 → 1.688"], "columns": "atom | place at x = 0, in Å from the defect's middle | move to x = 1, in Å | moments at x = 0 and 1, in μB | Bader charges likewise", "nearest_atoms": ["O1 | -1.40 0.99 0.00 | -0.02 0.01 0.00 | 0.00 0.00 | -1.69 -1.68", "Ge1 | 1.26 -0.81 0.00 | 0.34 -0.11 0.00 | 0.48 0.00 | 1.63 1.16", "Si1 | -1.05 2.59 0.00 | 0.00 0.00 0.00 | 0.00 0.00 | 3.23 3.23", "Si2 | -2.84 0.20 0.00 | 0.00 0.00 0.00 | 0.00 0.00 | 3.22 3.22", "N1 | 1.59 0.99 0.00 | -0.03 0.03 0.00 | 0.12 0.00 | -2.13 -2.21", "N2 | 0.26 -1.23 -1.51 | 0.03 0.00 0.02 | 0.07 0.00 | -2.15 -2.21", "N3 | 0.26 -1.23 1.51 | 0.03 0.00 -0.02 | 0.07 0.00 | -2.15 -2.21", "N4 | 1.15 -3.36 0.00 | -0.05 -0.10 0.00 | 0.06 0.00 | -2.37 -2.38", "Si3 | 0.32 -2.95 1.50 | -0.01 0.03 -0.02 | 0.01 0.00 | 3.19 3.19", "Si4 | 0.32 -2.95 -1.50 | -0.01 0.03 0.02 | 0.01 0.00 | 3.19 3.19", "Si5 | 0.17 -0.19 -2.87 | 0.01 -0.02 0.05 | 0.01 0.00 | 3.19 3.19"]}, "curves_in_HSE06": {"columns": "x | Q in u½Å | the cell's energy in eV above its own minimum, of Ge_Si–O_N(0) | of Ge_Si–O_N(-1). Brackets mark a point that the curve leaves out, as one charge's electrons are changing their state there or before it, and a dash one that wasn't obtained.", "points": ["-1.78 | -5.71 | 2.549 | (6.356)", "-1.26 | -4.04 | 1.374 | 4.840", "-0.81 | -2.59 | 0.587 | 3.338", "-0.39 | -1.23 | 0.138 | 2.050", "0.00 | 0.00 | 0.000 | 1.091", "0.25 | 0.80 | 0.059 | 0.617", "0.50 | 1.60 | 0.236 | 0.274", "0.75 | 2.40 | 0.525 | 0.068", "1.00 | 3.20 | 0.920 | 0.000", "1.36 | 4.35 | 1.643 | 0.135", "1.76 | 5.63 | 2.624 | 0.585", "2.19 | 7.02 | (3.759) | 1.376", "2.68 | 8.57 | – | 2.566"]}, "host_crystal": {"primitive_cell_Å": ["0.0000 0.0000 -2.9061", "3.8027 -6.5865 0.0000", "-7.6055 0.0000 0.0000"], "supercell_matrix": [[0, 2, 1], [0, 1, -1], [-4, -1, 0]], "nearest_image_Å": 13.2, "means_over_directions_in_r²SCAN": {"optical_permittivity": 4.02, "static_permittivity": 7.75, "mean_longitudinal_optical_phonon_meV": 130}, "masses_of_one_band_and_valley_in_HSE06": {"electron": {"density_of_states": 0.71, "harmonic_mean": 0.47}, "hole": {"density_of_states": 1.0, "harmonic_mean": 0.96}}}, "notes_on_the_results": {"notes_with_values_in_HSE06_unless_they_name_another_method": ["In Ge_Si–O_N(0), Ge has left its site.", "Ge_Si–O_N(0) is never the lowest charge (a negative U), by at least 0.31 eV: +1 and -1 are equal at 2.97 eV from the valence band's edge.", "In Ge_Si–O_N(-1), Ge has left its site."]}, "run_times": ["HSE06 relaxation and search for lower electronic states in our DFT code, 3 runs (168 atoms): 18 to 22 s each on one H100.", "HSE06 in our DFT code: both charges' relaxations, the points of both curves, and the searches for lower electronic states (168 atoms): 169 s on one H100.", "HSE06 relaxation of the perfect supercell, and band edges in the primitive cell, in our DFT code (168 atoms): 12 s on one H200.", "HSE06 electron–phonon couplings with the band edges in our DFT code (168 atoms): 121 s on one H100.", "DD-r²SCAN in our DFT code: both charges' relaxations, the points of both curves, and the searches for lower electronic states (168 atoms): 195 s on one H100.", "DD-r²SCAN relaxation of the perfect supercell, and band edges in the primitive cell, in our DFT code (168 atoms): 16 s on one H200.", "HISS in our DFT code: both charges' relaxations, the points of both curves, and the searches for lower electronic states (168 atoms): 186 s on one H100.", "HISS relaxation of the perfect supercell, and band edges in the primitive cell, in our DFT code (168 atoms): 27 s on one H200.", "r²SCAN in our DFT code: both charges' relaxations, the points of both curves, and the searches for lower electronic states (168 atoms): 530 s on 32 vCPUs (AMD EPYC 9755).", "r²SCAN relaxation of the perfect supercell, and band edges in the primitive cell, in our DFT code (168 atoms): 9 s on 32 vCPUs (AMD EPYC)."]}